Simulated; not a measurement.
{"formula": "AgHg2AlTe4", "space_group": "I-42m", "property": "surface energy and band edges", "of": {"face": "(1 0 1)", "termination": "half a plane of Ag, with Te at 0.82 Å beneath it as cut"}, "method": {"name": "r²SCAN+rVV10 on a slab", "program": "dft"}, "notes": ["The cut leaves half of one plane on each side, and a face that ends in a whole plane can have very different values.", "The cut breaks 4.4 Ag–Te (2.78 Å) and 4.4 Hg–Te (2.82 Å) bonds per nm², for the two new faces together.", "The slab is bare and stoichiometric. A learned potential (PET-OMat) chose its cut and starting positions, from which r²SCAN+rVV10 relaxed it.", "The values leave out spin–orbit coupling.", "The remaining notes are on the crystal's structure and ground state.", "The ground state's two gaps alone don't show whether spin–orbit coupling has inverted the bands.", "r²SCAN+rVV10 puts Cu's and Ag's filled d levels too high, so such a compound's gap is typically 0.6 to 1.1 eV too narrow, and can close.", "With spin–orbit coupling a gap in r²SCAN+rVV10 is usually too narrow, unless the bands are inverted, so it needn't be nearer the real one than the gap without."], "caution": "Some of these results are doubtful; see the notes after them.", "values": {"surface_energy_J_per_m2": null, "ionisation_energy_eV": null, "electron_affinity_eV": null}, "structure": {"cell": {"a": 6.433, "c": 12.531}, "sites": [["Ag", "2a", 0, 0, 0], ["Hg", "4d", 0, 0.5, 0.25], ["Al", "2b", 0, 0, 0.5], ["Te", "8i", 0.2401, 0.2401, 0.3834]], "relaxed_in": "r²SCAN+rVV10", "starting_structure": "a calculated one from the Alexandria database", "slab": {"atoms": 48, "thickness_A": 17.2, "surface_cell": {"a": 6.43, "b": 14.09, "gamma": 90.0}}}, "ground_state": {"method": "r²SCAN+rVV10", "program": "dft", "energy_above_hull_meV_per_atom": 2, "magnetic_order": "none"}, "notes_on_the_results": {"notes": ["More than 3.5 Å below the face, neighbouring atoms move 0.5 Å against each other as the slab relaxes, so it may no longer be a piece of this crystal. So its figures are unreliable, and none is given as a value."], "on_the_method": {"known_error": "None applies, since it gives no value."}}, "run_times": {"this_property": ["The learned potential PET-OMat, first guess at the structure, which DFT may not use (8 atoms): 7 s on 4 vCPUs (Intel Xeon).", "The learned potential PET-OMat, screening and relaxations of candidate slabs, 3 runs (at most 128 atoms): from 62 s (1 face) to 4.3 min (13 faces) on 16 vCPUs, summing to 6.5 min.", "r²SCAN+rVV10 relaxation in a fixed cell, 7 runs (cell with vacuum): from 24 s (16 atoms, 16 k-points, 6 steps) to 1.7 min (48 atoms, 8 k-points, 6 steps) on 16 vCPUs (AMD EPYC), summing to 6.6 min.", "r²SCAN+rVV10 single point, 5 runs: from 18 s (8 atoms, 128 k-points) to 41 s (16 atoms, 60 k-points) on 4 vCPUs (AMD EPYC), summing to 2.4 min.", "r²SCAN+rVV10 single point, 9 runs (cell with vacuum): from 18 s (24 atoms, 9 k-points) to 80 s (48 atoms, 10 k-points) on 16 vCPUs (AMD EPYC), summing to 5.6 min.", "r²SCAN+rVV10 single point with band energies, 3 runs (cell with vacuum): from 34 s (24 atoms, 25 k-points, bands at 16 k-points) to 1.9 min (40 atoms, 16 k-points, bands at 20 k-points) on 16 vCPUs (AMD EPYC), summing to 3.5 min.", "r²SCAN+rVV10 single point with band energies (8 atoms, 75 k-points, bands at 1 k-point): 11 s on 4 vCPUs (AMD EPYC).", "HSE06 single point with band energies (8 atoms, 75 k-points, bands at 2 k-points): 50 s on 16 vCPUs (AMD EPYC).", "HSE06 single point, 4 runs: from 39 s (8 atoms, 75 k-points) to 15 min (24 atoms, 9 k-points, cell with vacuum) on 16 vCPUs (AMD EPYC), summing to 30 min.", "Together these used 14 vCPU-hours.", "These runs were for 4 cuts of its faces together."]}}